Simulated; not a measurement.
{"material": "amorphous SiO₂/largely crystalline HfO₂ with an oxide layer of 50% Pa and 50% Ta, at 3.6×10¹⁴ cations/cm²", "family": "thinner and thicker dipole layers between amorphous silica and largely crystalline hafnia", "design": {"dopant": "Ta", "codopant": "Pa", "share": 50, "cations": 4}, "added_cations_1e14_per_cm2": {"Pa": 1.81, "Ta": 1.81}, "method": "Learned potentials made this structure. NEP89 quenched the two films, and PET-MAD relaxed them, and then, with every mass set to 25 u, melted the middle of the stack at 5000 K, held it at 3200 K for 4.5 ps, cooled it to 1400 K in 9 ps and then to 100 K, and relaxed it. r²SCAN at 500 eV (PAW, Γ point, dipole correction) then relaxed it for up to 12 steps, towards 0.12 eV/Å. Atoms tagged 0 stayed where the potentials put them, and those tagged 2 moved as one body. The undoped stacks' and crystalline oxides' values were calculated beforehand in the DFT code, with the same PAW files. A threshold shift is the vacuum step of a blank, which is the same stack with a layer of HfO₂, less this stack's. The blank's layer has as many cations as this one. What HSE06 adds to the blank is taken from a blank with eight. No cell was tested for whether bonds still join the silica to the hafnia.", "check_against_measurements": "At this dose the method failed its check. With La, Al and Y, mean shifts from the blank were 0.165 V off, where predicting no shift gives 0.166, though the three came out in the measured order. From the stack with no layer, which wasn't the check's zero, they were 0.05 V off. The measured values were interpolated or scaled from other doses, and the other elements and quantities are unchecked at this one. No measured shift was compared for Pa. Measured with Ta alone, in other stacks: about +0.1 V from a cap of unknown dose (Sato et al., VLSI Symposium 2008).", "limits": "There is no silicon channel, gate metal or fixed charge, and the layer was put at the interface by hand. The potentials have no explicit long-range electrostatics. PET-MAD's energies favour large dipoles more than r²SCAN's do, so it probably exaggerates differences between layers. The slab's free faces can set its gap. The melt's height is fixed by an assumed volume for each oxide, which the added thickness mostly repeats.", "note": "This is one small glass. Its step scatters from glass to glass by 0.6 to 1.2 V, depending on the layer, so only the mean of many is a prediction. A state's shares are as the DFT code divides it among the atoms, and another division would give other shares.", "zero_of_the_shifts": "The blank only adds HfO₂ to HfO₂, which should shift nothing, yet its vacuum step lies 0.21 ± 0.05 V from that of the stack with no layer, for an unknown cause. So the zero of these shifts is unsure by about that much, and those from the blank were mostly more negative than the measured ones.", "threshold_shift_of_all_cells_V": {"mean": -0.216, "standard_error": 0.064, "cells": 125, "mean_from_the_stack_with_no_layer": -0.003}, "r2SCAN": {"vacuum_step_hafnia_less_silica_eV": -1.551, "slab_gap_eV": 2.714, "highest_filled_state_shares": {"O": 0.95, "Si": 0.0, "Hf": 0.05, "Pa": 0.0, "Ta": 0.0}, "lowest_empty_state_shares": {"O": 0.12, "Si": 0.0, "Hf": 0.01, "Pa": 0.87, "Ta": 0.01}, "threshold_shift_V": -0.182, "largest_force_left_eV_per_angstrom": 0.064, "dopants": {"Pa": {"effective_coordination_number": 5.18, "oxygen_bond_angstrom": 2.158, "share_of_its_oxygens_on_Si": 0.08, "share_of_its_oxygens_on_Hf": 0.83}, "Ta": {"effective_coordination_number": 5.34, "oxygen_bond_angstrom": 1.968, "share_of_its_oxygens_on_Si": 0.25, "share_of_its_oxygens_on_Hf": 0.67}}, "Si_O_Si_bridges": 42, "oxygens_on_one_Si": 12, "O_O_bonds": 0}, "structure_from_the_learned_potentials": {"cell_angstrom": [10.5, 10.5, 28.0], "elements": "O O O O Si O O Si Si Si O O Si O O O O Si Si O O O O O Si Si O Si O O O O O Si Si Si O Si Si Si Si O O O O O O Si O O O O O O O O O O Si Si Si O O Si O O Si O O O Si O O O O O Hf O O Hf O O O O Hf O O O O O O O Hf O Hf O Hf O O Hf O O Hf Hf Hf Hf O Hf Hf O O Hf O O Hf O O O O O O Hf Hf O Hf O O O O O Hf Hf Hf O O Hf O Hf O O Hf O O O O Pa O Ta O O O O Pa O Ta O O O", "tags": "10110100000110001001000101100101011111111000110110010101111011101001000121111222212212211111221112221112111221121212212121112112121222221221122211111111111111", "positions_angstrom": [[0.649, 6.392, 10.961], [8.428, 9.501, 7.407], [1.24, 2.416, 9.596], [1.76, 5.524, 13.86], [6.46, 1.243, 5.93], [9.399, 9.462, 11.977], [7.334, 5.438, 5.647], [0.918, 10.482, 6.445], [5.293, 10.36, 8.175], [8.407, 6.592, 6.106], [3.147, 2.494, 6.014], [9.412, 4.775, 12.433], [8.156, 8.56, 11.287], [2.041, 4.934, 5.984], [6.105, 4.55, 7.897], [6.341, 0.931, 7.523], [5.242, 0.12, 9.752], [0.314, 2.493, 8.257], [7.405, 8.448, 8.102], [1.675, 9.067, 10.148], [0.814, 1.424, 7.167], [8.409, 8.034, 5.275], [5.873, 8.886, 7.714], [4.844, 5.313, 10.071], [0.693, 5.272, 6.851], [5.805, 1.424, 10.568], [5.335, 1.389, 12.124], [3.574, 0.929, 6.059], [9.287, 2.164, 8.65], [5.271, 2.755, 9.752], [3.861, 0.274, 7.534], [3.292, 7.111, 11.123], [2.281, 0.068, 5.547], [0.406, 9.319, 9.175], [2.394, 4.249, 13.08], [9.6, 5.844, 11.302], [0.324, 6.023, 16.777], [0.194, 6.458, 9.363], [8.986, 1.347, 10.001], [9.223, 4.017, 13.846], [2.582, 8.531, 11.396], [7.872, 6.982, 7.598], [10.147, 10.115, 5.496], [5.003, 0.852, 5.26], [6.88, 8.9, 12.219], [10.071, 7.937, 9.187], [0.218, 3.897, 7.516], [4.377, 5.962, 11.492], [1.146, 0.909, 11.898], [9.927, 5.966, 6.08], [1.153, 6.205, 8.079], [5.538, 6.637, 12.423], [7.592, 0.254, 5.27], [1.594, 8.48, 12.734], [3.555, 4.084, 8.024], [7.439, 1.238, 10.401], [3.782, 4.747, 12.387], [4.763, 4.45, 15.459], [0.802, 2.346, 11.177], [6.264, 4.364, 6.266], [6.117, 7.916, 13.279], [9.916, 0.005, 9.682], [9.442, 5.415, 9.696], [4.898, 4.13, 8.938], [9.674, 2.232, 11.189], [6.743, 2.852, 5.816], [3.355, 4.049, 6.398], [1.49, 3.62, 11.858], [0.94, 9.397, 7.649], [4.732, 4.597, 5.71], [8.635, 9.6, 5.798], [7.614, 8.649, 9.736], [4.462, 9.478, 20.924], [10.417, 0.291, 14.526], [8.144, 6.074, 17.169], [5.78, 4.502, 18.836], [8.664, 7.342, 15.666], [7.231, 0.732, 22.684], [1.934, 9.476, 20.718], [0.691, 2.478, 22.306], [7.231, 7.734, 22.695], [7.664, 3.097, 16.723], [7.231, 4.227, 22.69], [4.788, 4.232, 22.732], [4.112, 7.814, 17.372], [4.788, 7.726, 22.735], [4.467, 2.48, 20.919], [8.332, 7.897, 19.202], [8.495, 0.361, 19.098], [5.109, 2.776, 17.252], [3.255, 0.956, 18.997], [7.166, 7.425, 14.433], [5.936, 2.479, 22.313], [9.71, 9.478, 20.927], [1.453, 6.842, 15.292], [8.461, 8.992, 17.003], [6.855, 2.789, 18.588], [4.789, 0.731, 22.735], [7.182, 5.987, 20.735], [5.935, 9.478, 22.316], [2.708, 8.191, 16.014], [0.501, 7.783, 18.744], [1.288, 1.863, 14.976], [0.686, 5.979, 22.309], [4.333, 0.874, 17.303], [1.526, 6.123, 18.606], [3.126, 4.149, 18.881], [3.348, 7.728, 21.204], [5.931, 5.979, 22.316], [2.412, 0.313, 14.078], [5.128, 9.545, 17.142], [8.595, 7.73, 21.217], [3.143, 7.461, 19.027], [7.181, 9.48, 20.731], [9.491, 4.401, 17.161], [4.465, 5.98, 20.916], [10.044, 4.232, 22.737], [2.605, 1.775, 16.62], [1.984, 7.732, 22.682], [0.582, 0.42, 18.29], [9.711, 5.982, 20.923], [9.889, 9.35, 18.542], [6.896, 9.555, 18.562], [6.023, 0.91, 18.584], [3.351, 4.23, 21.201], [5.799, 7.907, 18.918], [5.0, 8.843, 13.981], [1.938, 2.481, 20.718], [2.852, 5.807, 16.951], [1.985, 4.226, 22.675], [6.924, 6.278, 18.709], [3.353, 0.729, 21.201], [8.599, 4.231, 21.216], [10.044, 0.73, 22.735], [9.714, 2.482, 20.923], [0.69, 9.476, 22.308], [0.468, 4.327, 18.703], [8.602, 0.73, 21.213], [1.984, 0.726, 22.672], [5.144, 1.149, 15.139], [4.246, 0.071, 13.346], [1.935, 5.985, 20.722], [10.042, 7.727, 22.74], [7.187, 2.484, 20.729], [10.404, 2.97, 14.032], [6.111, 2.992, 15.0], [10.337, 7.881, 14.776], [0.463, 10.01, 12.978], [9.124, 5.075, 15.086], [3.652, 9.667, 11.717], [0.192, 2.775, 16.669], [5.394, 6.243, 17.162], [1.434, 2.276, 18.465], [8.376, 4.171, 19.017], [4.349, 4.629, 17.397], [2.679, 3.047, 14.116], [7.738, 3.273, 13.768], [8.58, 7.039, 11.633]]}, "structure_after_r2SCAN": {"cell_angstrom": [10.5, 10.5, 28.0], "elements": "O O O O Si O O Si Si Si O O Si O O O O Si Si O O O O O Si Si O Si O O O O O Si Si Si O Si Si Si Si O O O O O O Si O O O O O O O O O O Si Si Si O O Si O O Si O O O Si O O O O O Hf O O Hf O O O O Hf O O O O O O O Hf O Hf O Hf O O Hf O O Hf Hf Hf Hf O Hf Hf O O Hf O O Hf O O O O O O Hf Hf O Hf O O O O O Hf Hf Hf O O Hf O Hf O O Hf O O O O Pa O Ta O O O O Pa O Ta O O O", "tags": "10110100000110001001000101100101011111111000110110010101111011101001000121111222212212211111221112221112111221121212212121112112121222221221122211111111111111", "positions_angstrom": [[0.448, 6.324, 10.899], [8.428, 9.501, 7.407], [1.225, 2.241, 9.575], [1.749, 5.353, 13.63], [6.46, 1.243, 5.93], [9.322, 9.34, 11.911], [7.334, 5.438, 5.647], [0.918, 10.482, 6.445], [5.293, 10.36, 8.175], [8.407, 6.592, 6.106], [3.147, 2.494, 6.014], [9.126, 4.575, 12.082], [8.048, 8.504, 11.254], [2.041, 4.934, 5.984], [6.105, 4.55, 7.897], [6.341, 0.931, 7.523], [5.204, 0.128, 9.752], [0.314, 2.493, 8.257], [7.405, 8.448, 8.102], [1.525, 8.964, 10.181], [0.814, 1.424, 7.167], [8.409, 8.034, 5.275], [5.873, 8.886, 7.714], [4.903, 5.35, 10.003], [0.693, 5.272, 6.851], [5.762, 1.425, 10.565], [5.256, 1.374, 12.139], [3.574, 0.929, 6.059], [9.287, 2.164, 8.65], [5.229, 2.77, 9.786], [3.861, 0.274, 7.534], [3.168, 6.953, 11.018], [2.281, 0.068, 5.547], [0.325, 9.292, 9.139], [2.405, 4.09, 12.871], [9.384, 5.763, 11.097], [0.044, 6.192, 16.184], [0.099, 6.452, 9.283], [8.933, 1.311, 9.959], [9.049, 3.816, 13.49], [2.5, 8.379, 11.336], [7.872, 6.982, 7.598], [10.147, 10.115, 5.496], [5.003, 0.852, 5.26], [6.769, 8.886, 12.171], [9.981, 7.921, 9.084], [0.218, 3.897, 7.516], [4.335, 5.899, 11.404], [1.051, 0.753, 11.95], [9.927, 5.966, 6.08], [1.153, 6.205, 8.079], [5.436, 6.606, 12.359], [7.592, 0.254, 5.27], [1.628, 8.25, 12.744], [3.555, 4.084, 8.024], [7.387, 1.242, 10.392], [3.809, 4.596, 12.215], [4.673, 4.355, 15.048], [0.765, 2.163, 11.152], [6.264, 4.364, 6.266], [6.02, 7.871, 13.208], [9.825, -0.046, 9.645], [9.308, 5.43, 9.479], [4.898, 4.13, 8.938], [9.641, 2.125, 11.164], [6.743, 2.852, 5.816], [3.355, 4.049, 6.398], [1.474, 3.506, 11.678], [0.94, 9.397, 7.649], [4.732, 4.597, 5.71], [8.635, 9.6, 5.798], [7.554, 8.668, 9.717], [4.13, 9.41, 20.498], [10.23, 0.25, 14.433], [7.965, 6.022, 16.799], [5.48, 4.416, 18.413], [8.674, 7.364, 15.448], [6.899, 0.664, 22.258], [1.601, 9.408, 20.292], [0.359, 2.41, 21.88], [6.899, 7.666, 22.27], [7.408, 2.992, 16.298], [6.899, 4.159, 22.264], [4.456, 4.164, 22.307], [3.903, 7.728, 16.998], [4.455, 7.658, 22.309], [4.134, 2.412, 20.493], [8.023, 7.847, 18.779], [8.18, 0.326, 18.688], [4.878, 2.683, 16.827], [2.941, 0.876, 18.615], [7.102, 7.383, 14.31], [5.604, 2.411, 21.887], [9.377, 9.41, 20.501], [1.35, 6.911, 14.758], [8.336, 8.982, 16.631], [6.576, 2.701, 18.159], [4.457, 0.663, 22.309], [6.85, 5.919, 20.309], [5.602, 9.41, 21.89], [2.474, 8.191, 15.706], [0.182, 7.727, 18.337], [1.128, 1.779, 14.682], [0.354, 5.911, 21.883], [4.083, 0.796, 16.987], [1.237, 6.122, 18.114], [2.826, 4.052, 18.422], [3.016, 7.66, 20.778], [5.598, 5.911, 21.89], [2.262, 0.079, 14.049], [4.892, 9.47, 16.803], [8.263, 7.662, 20.792], [2.855, 7.394, 18.604], [6.849, 9.412, 20.305], [9.175, 4.309, 16.705], [4.133, 5.913, 20.49], [9.711, 4.164, 22.311], [2.405, 1.85, 16.319], [1.652, 7.664, 22.256], [0.295, 0.459, 17.969], [9.379, 5.914, 20.497], [9.662, 9.37, 18.233], [6.619, 9.467, 18.17], [5.722, 0.831, 18.245], [3.019, 4.162, 20.775], [5.527, 7.8, 18.516], [4.859, 8.736, 13.922], [1.606, 2.413, 20.292], [2.62, 5.732, 16.489], [1.652, 4.158, 22.249], [6.669, 6.178, 18.283], [3.021, 0.661, 20.775], [8.267, 4.163, 20.79], [9.712, 0.662, 22.31], [9.382, 2.414, 20.497], [0.357, 9.408, 21.882], [0.151, 4.381, 18.194], [8.269, 0.662, 20.787], [1.652, 0.659, 22.246], [4.971, 0.973, 14.906], [4.069, -0.073, 13.236], [1.603, 5.917, 20.296], [9.71, 7.659, 22.314], [6.854, 2.416, 20.303], [10.328, 2.89, 13.672], [5.872, 2.789, 14.519], [10.215, 8.074, 14.309], [0.327, 9.752, 13.034], [8.915, 4.879, 14.704], [3.598, 9.508, 11.586], [-0.042, 2.703, 16.285], [5.162, 6.152, 16.743], [1.193, 2.31, 18.07], [8.06, 4.096, 18.597], [4.115, 4.54, 16.934], [2.69, 2.821, 13.832], [7.608, 2.988, 13.451], [8.389, 6.948, 11.535]]}, "run_times": ["melt and quench of 2 cells with the learned potential PET-MAD, 64 runs (158 atoms): 1,996 to 6,061 s each on 4 vCPUs (AMD EPYC, Intel Xeon).", "r²SCAN relaxation, 128 runs (158 atoms): 222 to 3,724 s each on 16 vCPUs (AMD EPYC, Intel Xeon).", "HSE06 single point, 4 runs (158 atoms): 370 to 707 s each on 16 vCPUs (AMD EPYC, Intel Xeon)."]}